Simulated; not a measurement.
{"formula": "NaLaFeWO6", "space_group": "P2_1", "property": "electronic permittivity and Born charges", "method": {"name": "HSE06 perturbation theory, with the ions held, on the structure from r²SCAN+U (U = 2.5 eV on Fe and 3 eV on W), in its magnetic order", "program": "dft", "known_error": "In our tests of HSE06 on 15 magnetic insulators, beside four in which it gave no value or didn't finish, the electronic permittivity was typically 6% from the measured one, and no crystal's mean error was much over 10%, except in two compounds of Eu, whose values were 20 and 51% too high."}, "notes": ["The indices and the reflectance, at normal incidence, hold well below the gap and above the vibrations, and the polarisability is by Clausius and Mossotti's relation. A single permittivity is a mean over directions, and the single index and the reflectance follow from the mean electronic permittivity. The principal indices are listed lowest first, and the birefringence is their spread.", "Tensors have x along a and y in the plane of a and b, and a Born tensor is that of the atom at its site's listed position, with a row for each direction of the field. An element's sites are numbered in the structure's order.", "The structure's stability wasn't tested in HSE06.", "The values leave out spin–orbit coupling.", "The remaining notes are on the crystal's structure and ground state.", "In our tests on oxides, the gap in r²SCAN with a U missed measured ones by 0.5 eV on average, and was about as often too wide as too narrow.", "With spin–orbit coupling a gap in r²SCAN+U is usually too narrow, so it needn't be nearer the real one than the gap without.", "r²SCAN+U can choose the wrong magnetic order, or give one to a crystal that really has none."], "caution": "The crystal's structure or ground state is in some doubt; see the notes after the results.", "structure": {"cell": {"a": 5.594, "b": 5.629, "c": 7.818, "beta": 90.08}, "sites": [["Na", "2a", 0.2411, 0, 0.4997], ["La", "2a", 0.2555, 0.9378, -0.0006], ["Fe", "2a", 0.2506, 0.47, 0.2545], ["W", "2a", 0.2489, 0.4728, 0.7312], ["O", "2a", 0.0198, 0.777, 0.2804], ["O", "2a", 0.0629, 0.7508, 0.718], ["O", "2a", 0.1717, 0.4879, 0.9963], ["O", "2a", 0.3349, 0.4523, 0.507], ["O", "2a", 0.4556, 0.2117, 0.8018], ["O", "2a", 0.485, 0.1786, 0.1981]], "relaxed_in": "r²SCAN+U (U = 2.5 eV on Fe and 3 eV on W)", "starting_structure": "a calculated one from the Materials Project"}, "values": {"electronic_permittivity": 4.5, "refractive_index": 2.12, "principal_refractive_indices": [2.048, 2.153, 2.159], "birefringence": 0.111, "reflectance_below_the_gap": 0.129, "electronic_polarisability_Å3_per_formula_unit": 15.8, "electronic_permittivity_tensor": [[4.63, 0, 0.02], [0, 4.66, 0], [0.02, 0, 4.2]], "born_charges_e": [{"site": "Na", "mean": 1.18, "tensor": [[1.15, 0.01, 0.1], [0.04, 1.13, -0.01], [-0.05, 0.05, 1.27]]}, {"site": "La", "mean": 4.13, "tensor": [[4.51, 0.34, 0.02], [0.28, 4.35, 0.16], [0, 0.14, 3.52]]}, {"site": "Fe", "mean": 2.66, "tensor": [[2.41, -0.08, -0.11], [0.09, 2.35, 0.01], [0.39, -0.13, 3.22]]}, {"site": "W", "mean": 6.99, "tensor": [[7.14, -0.19, 0.21], [0.02, 7.27, 0.02], [-0.21, 0.09, 6.55]]}, {"site": "O1", "mean": -2.34, "tensor": [[-3.11, 1.17, 0.17], [1.44, -2.41, -0.03], [0.03, 0.07, -1.51]]}, {"site": "O2", "mean": -2.39, "tensor": [[-2.3, 1.25, -0.12], [1.23, -3.32, -0.17], [-0.23, -0.02, -1.54]]}, {"site": "O3", "mean": -2.6, "tensor": [[-2.57, -0.15, 0.45], [-0.24, -2.1, -0.03], [0.26, -0.01, -3.14]]}, {"site": "O4", "mean": -2.37, "tensor": [[-1.31, 0.07, 0.46], [0.01, -1.22, -0.17], [0.59, -0.18, -4.58]]}, {"site": "O5", "mean": -2.64, "tensor": [[-2.71, 1.01, -0.5], [0.91, -3.31, 0.81], [-0.3, 0.49, -1.89]]}, {"site": "O6", "mean": -2.62, "tensor": [[-3.21, 0.82, -0.67], [0.82, -2.74, 0.33], [-0.48, 0.1, -1.91]]}]}, "ground_state": {"method": "r²SCAN+U", "program": "dft", "energy_above_hull_meV_per_atom": 0, "magnetic_order": "antiferromagnetic"}, "notes_on_the_results": {"notes": ["The remaining notes are on the crystal's structure and ground state.", "The lowest calculated mixture of competing phases rests on the fitted energy of Fe, with which that metal's compounds are usually off by 0.1 eV for each of its atoms, and seldom by over 0.3. Alloys and other metal-rich compounds of Fe are left out in r²SCAN+U, and one of them might lower the mixture.", "The ground state's band edges weren't searched for again with spin–orbit coupling, so its gap with that may be too wide."]}, "run_times": {"this_property": ["HSE06 single point (40 atoms, 12 k-points, spin-polarised): 32 min on 16 vCPUs (AMD EPYC).", "HSE06 DFPT permittivity and Born charges with their ground state (40 atoms, 12 k-points, further k-points of its own for the field's response, spin-polarised): 13 min on 32 vCPUs (AMD EPYC).", "Together these used 16 vCPU-hours."]}}